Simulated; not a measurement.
{"formula": "Ca2LaScSe4", "space_group": "P2/m", "property": "Bader charges", "method": {"name": "r²SCAN+rVV10, with Bader's analysis of the density", "program": "our DFT code", "known_error": "In our tests on over 100 crystals, our DFT code's and VASP's mean charges of an element differed by 0.01 e in the median, and by about 0.3 e at most, in perchlorates, where our DFT code's match a calculation with all the electrons."}, "notes": ["A Bader charge is not an oxidation state: in a salt it's usually smaller, and in an alloy it also counts how the atoms share the space.", "Our own script averages the atoms' charges, and gives any maximum of the density on a bond between two like atoms of a non-metal or metalloid to those atoms.", "Electrons between the atoms, as in an electride, count as an atom's unless the density has a maximum there."], "structure": {"cell": {"a": 7.122, "b": 4.104, "c": 7.208, "beta": 109.16}, "sites": [["Ca", "1a", 0, 0, 0], ["Ca", "1e", 0.5, 0.5, 0], ["La", "1f", 0, 0.5, 0.5], ["Sc", "1g", 0.5, 0, 0.5], ["Se", "2m", 0.2669, 0, 0.7533], ["Se", "2n", 0.2678, 0.5, 0.2584]], "relaxed_in": "r²SCAN+rVV10", "starting_structure": "a calculated one from the Alexandria database"}, "values": {"mean_charges_e": {"Ca": 1.43, "La": 1.6, "Sc": 1.63, "Se": -1.52}, "mean_basin_volumes_Å3": {"Ca": 13.7, "La": 22.2, "Sc": 12.7, "Se": 34.1}}, "ground_state": {"method": "r²SCAN+rVV10", "program": "our DFT code", "energy_above_hull_meV_per_atom": 88, "magnetic_order": "none"}, "run_times": {"this_property": ["Our DFT code, r²SCAN+rVV10 single point with Bader charges (8 atoms, 420 k-points): 17 s on 16 vCPUs (AMD EPYC)."]}}